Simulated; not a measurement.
{"formula": "K3V5O14", "space_group": "P31m", "property": "Seebeck coefficient against doping and temperature", "of": {"carriers": "holes"}, "method": {"name": "Boltzmann equation at a constant relaxation time, on r²SCAN's bands with spin–orbit coupling", "program": "The DFT code and BoltzTraP2 26.3.1", "known_error": "In our only tests with gaps over 1 eV in r²SCAN, on three oxides and TiCoSb, whose gaps reach 2.2 eV, it fell short of all 14 measured coefficients, typically by a third."}, "notes": ["BoltzTraP2 interpolated the bands from 113 k-points that symmetry leaves distinct, and misses further points near the edges by about 2 meV.", "Each mass is that of one parabolic band with as many holes and the same conductivity or Seebeck coefficient.", "While one sign of carrier conducts, the coefficient depends on how the relaxation time changes with energy, and not on its length. The second set of values has scattering in proportion to the density of states, which in doped crystals missed measurements by more, nearly always falling short, and sometimes had the wrong sign.", "Doping only moves the Fermi level in the static crystal's bands, which is crude at 10²¹ per cm³. Phonon drag and polarons are left out, and whether the crystal can be so doped or so heated isn't calculated.", "The remaining notes are on the crystal's structure and ground state.", "In our tests on thirteen oxides of pentavalent V, the gap in r²SCAN was from 13% narrower than the measured one to 30% wider, and more often wider."], "caution": "Some of these results are doubtful; see the notes after them.", "structure": {"cell": {"a": 8.645, "c": 5.063}, "sites": [["K", "3c", 0.3909, 0, 0], ["V", "2b", "1/3", "2/3", 0.4677], ["V", "3c", 0.7712, 0, 0.4791], ["O", "2b", "1/3", "2/3", 0.7893], ["O", "3c", 0.1685, 0, 0.4097], ["O", "3c", 0.7512, 0, 0.7929], ["O", "6d", 0.1684, 0.7071, 0.3498]], "relaxed_in": "r²SCAN", "starting_structure": "a measured one from the Crystallography Open Database"}, "values": {"net_doping_per_cm3": [1e+18, 1e+19, 1e+20, 1e+21], "seebeck_coefficient_microvolt_per_K": {"300 K": [767, 568, 370, 170], "600 K": [819, 620, 422, 223], "900 K": [840, 642, 443, 243]}, "seebeck_coefficient_with_scattering_by_density_of_states_microvolt_per_K": {"300 K": [764, 566, 369, 188], "600 K": [850, 652, 454, 258], "900 K": [862, 663, 465, 264]}, "seebeck_coefficient_by_axis_microvolt_per_K": {"a": {"300 K": [768, 569, 370, 170], "600 K": [819, 621, 422, 224], "900 K": [839, 641, 442, 242]}, "c": {"300 K": [714, 516, 317, 118], "600 K": [787, 591, 393, 200], "900 K": [922, 726, 530, 348]}}, "conductivity_over_relaxation_time_1e18_per_ohm_m_s": {"300 K": [0.006, 0.06, 0.59, 5.3], "600 K": [0.0043, 0.043, 0.43, 4.0], "900 K": [0.0037, 0.037, 0.36, 3.5]}, "conductivity_over_relaxation_time_by_axis_1e18_per_ohm_m_s": {"a": {"300 K": [0.0088, 0.088, 0.87, 7.9], "600 K": [0.0064, 0.064, 0.64, 6.0], "900 K": [0.0054, 0.054, 0.54, 5.2]}, "c": {"300 K": [0.00031, 0.0031, 0.03, 0.22], "600 K": [0.00015, 0.0015, 0.015, 0.13], "900 K": [0.00014, 0.0014, 0.014, 0.14]}}, "fermi_level_below_the_valence_band_top_eV": {"300 K": [-0.18, -0.12, -0.06, 0.01], "600 K": [-0.41, -0.29, -0.17, -0.04], "900 K": [-0.64, -0.46, -0.28, -0.09]}, "conductivity_mass_in_electron_masses": {"300 K": [4.7, 4.7, 4.8, 5.3], "600 K": [6.5, 6.5, 6.6, 7.0], "900 K": [7.7, 7.7, 7.7, 8.0]}, "seebeck_mass_in_electron_masses": {"300 K": [8.3, 8.3, 8.2, 7.3], "600 K": [6.2, 6.2, 6.2, 5.9], "900 K": [4.9, 4.9, 4.9, 4.6]}, "highest_power_factor_over_relaxation_time_1e10_W_per_m_K2_s": {"300 K": 16, "600 K": 20, "900 K": 21}, "doping_at_that_power_factor_per_cm3": {"300 K": 8e+20, "600 K": 1e+21, "900 K": 1e+21}, "seebeck_coefficient_at_that_power_factor_microvolt_per_K": {"300 K": 193, "600 K": 223, "900 K": 243}, "gap_of_these_bands_eV": 2.44}, "ground_state": {"method": "r²SCAN", "program": "dft", "energy_above_hull_meV_per_atom": 0, "magnetic_order": "none"}, "notes_on_the_results": {"notes": ["The bands have a gap of 2.44 eV, against a gap of 2.44 eV without spin–orbit coupling.", "Within 0.3 eV of their top, the valence bands have maxima at L (3 valleys), at Γ (one valley, 0.05 eV lower), at a point near k = (0.67, −0.33, 0.43) (2 valleys, in one spin–orbit branch, 0.07 eV lower) and at A (one valley, 0.26 eV lower). Here k is in the reciprocal axes of the conventional cell. Valleys with a barrier of under 15 meV between them count as one. Where the coupling parts the spins, a valley that is named for a point may lie beside it.", "The values without an axis are for grains of all orientations side by side. It can conduct under 5% as well along c as it does at best, so the coefficient there is of little use.", "The highest power factor is sought among the dopings of 10¹⁷ to 10²¹ per cm³ that give the coefficient the carriers' own sign, and leave the Fermi level within 0.5 eV of the gap. At 600 and 900 K it is still rising at one of those limits."]}, "run_times": {"this_property": ["r²SCAN+SOC single point with band energies, 2 runs (22 atoms, 45 k-points): 16 s (bands at 31 k-points) and 2.6 min (bands at 122 k-points) on 16 vCPUs.", "BoltzTraP2, band interpolation and Boltzmann transport (22 atoms, 34 bands, 113 irreducible k-points): 6 s on 4 vCPUs (AMD EPYC).", "BoltzTraP2, band interpolation and search for valleys (22 atoms, 34 bands, 113 irreducible k-points): 3 s on 4 vCPUs (AMD EPYC).", "Together these used 47 vCPU-minutes."]}}